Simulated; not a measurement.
{"formula": "SrNiPd2In4", "space_group": "R-3m", "property": "optical response and colour of a metal", "method": {"name": "r²SCAN", "program": "dft", "known_error": "In our tests on 21 metals, its reflectance near 633 nm missed the measured one by 4 percentage points in the median, but by 19 to 28 in copper, TiN and AuAl₂, and in an earlier test by 38 in VN."}, "notes": ["The spectrum is that of independent particles, without local fields or spin–orbit coupling. The free electrons' damping isn't calculated, but taken as 0.1 eV. The transitions between bands are smeared by 0.1 eV, and their lifetimes, which would smooth peaks and dips, are left out.", "A reflectance is a flat surface's at normal incidence, and the colour is that of its mirror reflection in daylight. They and ε are means over polarisations. The film is free-standing and has that mean ε, and the sunlight is AM1.5G. The sphere is far smaller than the wavelength, and a value for a range is a mean over photon energy.", "The lowest plasmon is taken as the first energy at which ε₁ rises through zero with an ε₂ under 2, or under 5 if that zero is sharp. The strongest peak of energy loss can lie far higher. Over 8 eV ε₁ often grazes zero, so the plasmon can be many eV wide, and another zero could have counted. Its energy hasn't been tested against measurement."], "structure": {"cell": {"a": 4.508, "c": 29.676}, "sites": [["Sr", "3a", 0, 0, 0], ["Ni", "3b", 0, 0, 0.5], ["Pd", "6c", 0, 0, 0.2299], ["In", "6c", 0, 0, 0.1359], ["In", "6c", 0, 0, 0.4072]], "relaxed_in": "r²SCAN", "starting_structure": "a calculated one from the Alexandria database"}, "values": {"unscreened_plasma_energy_of_free_electrons_eV": 5.11, "least_unscreened_plasma_energy_over_polarisations_eV": 2.79, "polarisation_of_plasmon_and_onset": "across c", "lowest_plasmon_eV": 11.48, "interband_onset_eV": null, "reflectance_percent": {"450 nm": 45, "550 nm": 51, "633 nm": 57, "650 nm": 58}, "permittivity_at_633_nm": {"ε1": -5.3, "ε2": 13}, "interband_ε2": {"0.5 eV": 47, "0.75 eV": 41, "1 eV": 23, "1.25 eV": 18, "1.5 eV": 14, "2 eV": 12, "3 eV": 8.7, "5 eV": 5.7}, "plasmonic_quality_−ε1/ε2_at_633_nm": 0.42, "colour_CIELAB": {"L*": 77, "a*": 1, "b*": 6, "C*": 7}, "sunlight_absorbed_by_an_opaque_piece_percent": 39, "daylight_through_a_10_nm_film_percent": 36, "width_of_hyperbolic_range_eV": 0.0, "absorption_of_a_small_sphere_in_water_um2_per_um3": {"400 to 700 nm": 25, "700 to 1350 nm": 5.7}, "mean_interband_ε2_from_800_to_2500_nm": 28}, "ground_state": {"method": "r²SCAN", "program": "dft", "energy_above_hull_meV_per_atom": 82, "magnetic_order": "none"}, "notes_on_the_results": {"notes": ["The free electrons' plasma energy is 5.11 eV (5.9 across c and 2.8 along c). The plasmon is given for light polarised across c, where the crystal conducts best. That polarisation's ε₁ first rises through zero at 5.69 eV, but with an ε₂ of 4.8 that is too damped to count as a plasmon. With such a loss a zero counts only if its width is under a fifth of its energy, and this one's width is 4.55 eV. The lowest zero that is sharp, or has little loss, is the plasmon at 11.48 eV.", "Up to 8 eV, the mean ε₂ of the transitions between bands has a local peak of 53 at 0.6 eV. For light polarised across c, the ε₂ of the transitions between bands is already over 1 at 0.3 eV, the lowest energy that is looked at, so no onset is given. A clear window, in which it stays under 1 just above the plasmon, is looked for only where the plasmon lies under 5 eV.", "The absorption of a small sphere of it in water has no strong, clear peak between 0.5 and 5 eV, but rises to 80 μm² per μm³ by 5 eV. The sphere's plasmon needs ε₁ near −3.5 and a small ε₂.", "From 2.43 eV to 4.10 eV, ε₁ is negative for one polarisation and positive for another, and that is the widest of several such stretches. But to count as hyperbolic it has to be larger in size than ε₂ in both, and no such range is 0.05 eV wide. Within that stretch it comes nearest at 3.17 eV, where ε is −1.3 + 7.9i across c and 1.7 + 9.7i along c."]}, "run_times": {"this_property": ["r²SCAN single point with independent-particle optics (8 atoms, 432 k-points, 130 bands, k·p interpolation between the k-points): 98 s on 4 vCPUs (Intel Xeon)."]}}